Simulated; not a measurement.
{"formula": "YScO3", "space_group": "R-3", "property": "band gap", "method": {"name": "HSE06, without phonons or spin–orbit coupling, but for the values that name the coupling", "program": "dft"}, "notes": ["HSE06's band edges were sought on its k-mesh, at points where the ground state's bands lie at or near their edges, and where its own levels pointed to a narrower gap. So a place that symmetry doesn't fix is usually taken from those bands, and is only rough.", "Coordinates of k are in the reciprocal axes of the conventional cell."], "caution": "The crystal's structure or ground state is in some doubt; see the notes after the results.", "structure": {"cell": {"a": 5.542, "c": 14.709}, "sites": [["Y", "6c", 0, 0, 0.1376], ["Sc", "6c", 0, 0, 0.3521], ["O", "18f", 0.0211, 0.3056, 0.253]], "relaxed_in": "r²SCAN", "starting_structure": "a calculated one from the Open Quantum Materials Database"}, "values": {"band_gap_eV": 6.21, "gap_type": "indirect", "valence_top_at": "near k = (0.03, 0.39, 0.22)", "conduction_bottom_at": "near k = (0.37, 0.24, 0.51)", "least_direct_gap_eV": 6.34, "least_direct_gap_at": "near k = (0.5, −0.14, 0.22)", "band_gap_with_spin_orbit_eV": 6.2}, "measured": ["Measured on YScO3 (amorphous): band gap 6.0 eV (film).", "Measured on YScO3 (phase not stated): band gap 5.8 eV (film, co-sputtered on Ge)."], "ground_state": {"method": "r²SCAN", "program": "dft", "energy_above_hull_meV_per_atom": 61, "band_gap_eV": 5.01, "magnetic_order": "none"}, "notes_on_the_results": {"notes": ["The gap with spin–orbit coupling is HSE06's, less the 0.01 eV that the coupling takes from the gap in r²SCAN on this structure.", "The remaining notes are on the crystal's structure and ground state.", "Another structure of this formula, one from the Materials Project in space group Pnma, lies 46 meV per atom below the crystal."], "on_the_method": {"known_error": "In our tests on 19 crystals other than halides to which it gave over 6 eV, HSE06 missed the measured gap, mostly an edge of absorption, by 0.65 eV on average, and was usually too narrow."}}, "run_times": {"this_property": ["HSE06 single point with band energies (10 atoms, 50 k-points, bands at 5 k-points): 9 s on 16 vCPUs (AMD EPYC).", "r²SCAN+SOC single point with band energies (10 atoms, 4×4×4 k-mesh, with a search for the band edges over many further k-points): 8 s on 16 vCPUs (AMD EPYC).", "Together these used 4.5 vCPU-minutes.", "Of these, the runs added for a study of the band edges with spin–orbit coupling (methods run: r²SCAN+SOC) used 2.1 vCPU-minutes.", "A calculation may also rest on runs that weren't added for it."]}}